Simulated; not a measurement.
{"formula": "MgZrFe4", "space_group": "F-43m", "property": "optical response and colour of a metal", "method": {"name": "r²SCAN", "program": "dft", "known_error": "In our tests on 21 metals, its reflectance near 633 nm missed the measured one by 4 percentage points in the median, but by 19 to 28 in copper, TiN and AuAl₂, and in an earlier test by 38 in VN."}, "notes": ["The spectrum is that of independent particles, without local fields or spin–orbit coupling. The free electrons' damping isn't calculated, but taken as 0.1 eV. The transitions between bands are smeared by 0.1 eV, and their lifetimes, which would smooth peaks and dips, are left out.", "A reflectance is a flat surface's at normal incidence, and the colour is that of its mirror reflection in daylight. They and ε are means over polarisations. The film is free-standing and has that mean ε, and the sunlight is AM1.5G. The sphere is far smaller than the wavelength, and a value for a range is a mean over photon energy. The dip is the lowest clear local minimum from 390 to 750 nm, and its place is only rough.", "These are the figures of the magnetic order that is given, and can change much with that order. The plasma energy and colour can be far off if the moments are false.", "The lowest plasmon is taken as the first energy at which ε₁ rises through zero with an ε₂ under 2, or under 5 if that zero is sharp. The strongest peak of energy loss can lie far higher. Over 8 eV ε₁ often grazes zero, so the plasmon can be many eV wide, and another zero could have counted. Its energy hasn't been tested against measurement.", "The remaining notes are on the crystal's structure and ground state.", "r²SCAN puts the magnetic metals Cr, Fe and Co too low in energy beside many of their compounds, so one that has been made can seem unstable, most of all where that element is among its competing phases.", "r²SCAN can give a metal moments that are too large, or that the real one lacks, and can choose the wrong order."], "structure": {"cell": {"a": 7.026}, "sites": [["Mg", "4a", 0, 0, 0], ["Zr", "4c", 0.25, 0.25, 0.25], ["Fe", "16e", 0.6241, 0.6241, 0.6241]], "relaxed_in": "r²SCAN", "starting_structure": "a calculated one from the Open Quantum Materials Database"}, "values": {"unscreened_plasma_energy_of_free_electrons_eV": 3.56, "lowest_plasmon_eV": 15.16, "interband_onset_eV": null, "reflectance_percent": {"450 nm": 47, "550 nm": 56, "633 nm": 56, "650 nm": 56}, "permittivity_at_633_nm": {"ε1": -0.83, "ε2": 22}, "dip_in_reflectance": {"wavelength_nm": 440, "reflectance_percent": 47}, "interband_ε2": {"0.5 eV": 62, "0.75 eV": 63, "1 eV": 52, "1.25 eV": 33, "1.5 eV": 29, "2 eV": 23, "3 eV": 18, "5 eV": 8.3}, "plasmonic_quality_−ε1/ε2_at_633_nm": 0.04, "colour_CIELAB": {"L*": 80, "a*": -1, "b*": 8, "C*": 8}, "sunlight_absorbed_by_an_opaque_piece_percent": 39, "daylight_through_a_10_nm_film_percent": 23, "absorption_of_a_small_sphere_in_water_um2_per_um3": {"400 to 700 nm": 15, "700 to 1350 nm": 4.6}, "mean_interband_ε2_from_800_to_2500_nm": 48}, "ground_state": {"method": "r²SCAN", "program": "dft", "energy_above_hull_meV_per_atom": 71, "magnetic_order": "ferrimagnetic"}, "notes_on_the_results": {"notes": ["The mean ε₁ first rises through zero at 0.46 eV, but with an ε₂ of 72 that is too damped to count as a plasmon. The lowest zero that is sharp, or has little loss, is the plasmon at 15.16 eV.", "Up to 8 eV, the mean ε₂ of the transitions between bands has a local peak of 66 at 0.8 eV. It is already over 1 at 0.3 eV, the lowest energy that is looked at, so no onset is given. A clear window, in which it stays under 1 just above the plasmon, is looked for only where the plasmon lies under 5 eV.", "The absorption of a small sphere of it in water has no strong, clear peak between 0.5 and 5 eV, but rises to 65 μm² per μm³ by 5 eV. The sphere's plasmon needs ε₁ near −3.5 and a small ε₂."]}, "run_times": {"this_property": ["r²SCAN single point with independent-particle optics (6 atoms, 1,024 k-points, 101 bands, k·p interpolation between the k-points, spin-polarised): 75 s on 4 vCPUs (AMD EPYC)."]}}